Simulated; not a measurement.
{"formula": "Sc2FePt3Si4", "space_group": "P-4m2", "property": "magnetic moments under pressure", "method": {"name": "r²SCAN, from cells of slightly less and more volume with the shape and atoms relaxed, at 0 K", "program": "dft", "known_error": "In our tests of r²SCAN on three strongly magnetic metals, the net moment's fall with pressure was within 12% of the measured one in two of them, but three times too small in YFe₂, and in 29 crystals whose d ln m/d ln V was 1 or more, another meta-GGA found no magnetic order in half, and typically differed by a factor of two in the rest."}, "notes": ["The values leave out spin–orbit coupling.", "The remaining notes are on the crystal's structure and ground state.", "r²SCAN puts the magnetic metals Cr, Fe and Co too low in energy beside many of their compounds, so one that has been made can seem unstable, most of all where that element is among its competing phases.", "r²SCAN can give a metal moments that are too large, or that the real one lacks, and can choose the wrong order."], "caution": "The crystal's structure or ground state is in some doubt; see the notes after the results.", "values": {"log_moment_slope_with_log_volume": 2.01, "hydrostatic_bulk_modulus_GPa": 155}, "structure": {"cell": {"a": 3.885, "c": 10.462}, "sites": [["Sc", "2g", 0, 0.5, 0.2336], ["Fe", "1a", 0, 0, 0], ["Pt", "1b", 0.5, 0.5, 0], ["Pt", "2g", 0, 0.5, 0.6384], ["Si", "1c", 0.5, 0.5, 0.5], ["Si", "1d", 0, 0, 0.5], ["Si", "2g", 0, 0.5, 0.8641]], "relaxed_in": "r²SCAN", "starting_structure": "a calculated one from the Alexandria database"}, "ground_state": {"method": "r²SCAN", "program": "dft", "energy_above_hull_meV_per_atom": 70, "magnetic_order": "antiferromagnetic"}, "notes_on_the_results": {"notes": ["With 2% less and more volume (steps of 0.02 in ln V), and the shape and atoms relaxed, in the same magnetic order, the pressure changes by +3.25 and −2.96 GPa, which is a bulk modulus of 155 GPa. Each 1% of volume changes a by 0.42% and c by 0.16%.", "The integral of the spin density's size, which is 0.28 μB per atom, changes by −4.20% when squeezed and by +3.86% when stretched, so d ln m/d ln V is 2.01.", "The remaining notes are on the crystal's structure and ground state.", "In its magnetic order, a distortion strains the crystal by up to 1.1% and shifts atoms by up to 0.05 Å, which is averaged out in the structure that is given."]}, "run_times": {"this_property": ["r²SCAN relaxation in a fixed cell, 8 runs (20 atoms, 300 k-points, spin-polarised): from 60 s (2 steps) to 10 min (5 steps) on 16 vCPUs, summing to 22 min."]}}